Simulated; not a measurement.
{"formula": "GaN", "space_group": "P6_3mc", "property": "relaxed structure and ground state", "method": {"name": "optB86b-vdW", "program": "VASP 6.6.1", "in_general": "The crystal is relaxed with density functional theory in VASP, a plane-wave PAW code, using optB86b-vdW, a nonlocal van der Waals functional, with spin. DFT starts from a learned potential's guess (PET-MAD or PET-OMat) where that lies near the starting structure, and from the starting structure too where the guess goes far. A few collinear magnetic orders are tried wherever a moment survives, and the relaxation keeps the starting symmetry unless such an order lowers it. All this is at 0 K, for perfectly ordered crystals, without zero-point energy, spin–orbit coupling or a Hubbard U. VASP gives the energies, forces and stresses, and our own optimiser moves the atoms and the cell, with the stress corrected for the finite cutoff."}, "structure": {"cell": {"a": 3.202, "c": 5.221}, "sites": [["Ga", "2b", "1/3", "2/3", 0], ["N", "2b", "1/3", "2/3", 0.3764]], "relaxed_in": "optB86b-vdW", "starting_structure": "a calculated one from the Materials Project", "before_relaxation": {"space_group": "P6_3mc", "cell": {"a": 3.189, "c": 5.192}, "sites": [["Ga", "2b", "1/3", "2/3", 0], ["N", "2b", "1/3", "2/3", 0.3768]]}}, "values": {"volume_Å3_per_atom": 11.59, "density_g_per_cm3": 6.0, "formation_energy_eV_per_atom": -0.591, "band_gap_eV": 1.81, "least_direct_gap_eV": 1.81, "magnetic_order": "none"}, "notes_on_the_results": {"notes": ["Relaxed GaN: space group P6_3mc, 4 atoms in the primitive cell, 11.59 Å³ per atom, 6.00 g/cm³", "Neighbours: Ga has 4 N (3 at 1.96 and 1 at 1.97 Å) [GaN₄ tetrahedron]. N has 4 Ga (3 at 1.96 and 1 at 1.97 Å). The shortest Ga–Ga distance is 3.20 Å.", "Formation energy: −0.591 eV per atom, from α-Ga (space group Cmce) and N₂ molecules.", "Magnetism: no moments survive from a start with parallel spins.", "Band gap (optB86b-vdW): 1.81 eV, direct, at Γ."]}, "run_times": {"this_calculation": ["VASP, optB86b-vdW single point, 2 runs (4 atoms): 30 s (144 k-points, spin-polarised, light settings) and 35 s (486 k-points) on 16 vCPUs.", "The learned potential PET-OMat, finite-difference Hessian to precondition DFT's relaxation (4 atoms): 5 s on 4 vCPUs (Intel Xeon).", "VASP, optB86b-vdW relaxation (4 atoms, 144 k-points, 3 steps): 31 s on 16 vCPUs (Intel Xeon).", "VASP, optB86b-vdW single point with band energies (4 atoms, 245 k-points, bands at 128 k-points): 20 s on 16 vCPUs (AMD EPYC).", "Together these used 31 vCPU-minutes."]}}